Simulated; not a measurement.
{"formula": "CsRb2K2P4", "space_group": "C2/m", "property": "band gap", "method": {"name": "HSE06, without phonons or spin–orbit coupling", "program": "dft", "known_error": "We have no test on such magnets, and in our tests on 44 magnetic insulators of 3d metals HSE06 missed the measured gap by 0.7 eV on average."}, "notes": ["Whether the gap is direct is judged in the zone of the magnetic cell, which is twice as large as the crystal's primitive cell and folds its bands.", "The remaining notes are on the crystal's structure and ground state.", "r²SCAN+rVV10 can choose the wrong magnetic order, or give one to a crystal that really has none."], "values": {"band_gap_eV": 0.57, "gap_type": "indirect", "least_direct_gap_eV": 0.93, "sizes_of_the_largest_moments_within_atomic_spheres_μB": {"P": 0.1}}, "structure": {"cell": {"a": 11.254, "b": 5.329, "c": 10.448, "beta": 117.99}, "sites": [["Cs", "2a", 0, 0, 0], ["Rb", "4i", 0.2476, 0, 0.8306], ["K", "4i", 0.1185, 0, 0.4202], ["P", "4i", 0.4086, 0, 0.3925], ["P", "4i", 0.4632, 0, 0.2177]], "relaxed_in": "r²SCAN+rVV10", "starting_structure": "a calculated one from the Open Quantum Materials Database"}, "ground_state": {"method": "r²SCAN+rVV10", "program": "dft", "energy_above_hull_meV_per_atom": 6, "band_gap_eV": 0.15, "magnetic_order": "antiferromagnetic"}, "run_times": {"this_property": ["HSE06 single point with band energies, 2 runs (18 atoms, 18 k-points, spin-polarised): 38 s (bands at 8 k-points) and 64 s (bands at 14 k-points) on 32 vCPUs (Intel Xeon)."]}}